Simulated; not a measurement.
{"reaction": "Sc(dmamp)3 → Sc(dmamp)2 + dmamp", "what": "Loss of dmamp from tris(1-dimethylamino-2-methyl-2-propoxo)scandium as a radical, in the gas", "ligands": {"dmamp": "1-dimethylamino-2-methyl-2-propoxo"}, "about": "Each species is calculated as one uncharged molecule in vacuum, in its lowest form found, whatever its form in a real solid, liquid or vapour. Molecules are chosen to fill series, and some have never been made.", "series": ["Loss of dmamp from M(dmamp)3 as a radical, in the gas", "Loss of X from ScX3 as a radical, in the gas"], "method": {"program": "The DFT code, in Gaussian basis sets, with all electrons and scalar relativity (X2C).", "structures": "Shapes, conformers and spins were searched with the learned potential OrbMol-v2. The lowest few of each spin were then relaxed in PBE0-D3(BJ), which also gave the harmonic vibrations. That used x2c-TZVPPall on C and H, and the energies' basis on other atoms.", "energies": "Single points on those structures, each with a search for lower electronic states, in x2c-TZVPPall (quadruple zeta from K on) with added diffuse functions, and with no counterpoise correction. Open shells are unrestricted, and so is a singlet where that lowers it. Each species has the spin that is lowest in ωB97M-V, which is the main method. ωB97M(2) is a double hybrid. Its second-order term can fail badly for a partly filled d shell, above all in the first row.", "thermal_terms": "An ideal gas at 1 bar, of rigid rotors with PBE0-D3(BJ)'s unscaled harmonic vibrations. The entropy of modes under about 100 cm⁻¹ is damped by Grimme's formula. Only one conformer counts, so entropies and free energies of floppy molecules are rough. All the methods share these terms, and the spin–orbit shift.", "charges_and_bond_orders": "Intrinsic charges and spin populations come from the DFT code's own form of intrinsic atomic orbitals, and bond orders are Wiberg–Mayer indices in similar orbitals.", "spin_orbit_coupling": "Only degenerate radicals' first-order lowering is counted, from their PBE0 orbitals, or for a free atom from the DFT code's built-in PBE atom."}, "check_against_measurements": "This reaction counts as unchecked, as the check had too few cases like it. On 30 measured transition metals' bond enthalpies (nearly all to F, Cl or methyl, and none of them to Zr or Hf), ωB97M-V is off by a mean of 18 kJ/mol (4.8%), and passes the marks that were set beforehand.", "check_of_the_search": "Of 139 random reactions that were searched again, with 2.5 times the effort and other random starts, 0 of 263 species and 2 of 32 saddles came out over 4 kJ/mol lower. The largest fall in a barrier was 41 kJ/mol (13%). The reaction enthalpies moved by a mean of 0.1 kJ/mol (0.04%). That leaves out 1 whose repeat hadn't ended.", "doubts": ["Some of these results are doubtful; see the notes after them."], "products_less_reactants": {"enthalpy_at_298_K_kJ_per_mol": {"ωB97M-V": 546.3, "PBE0-D3(BJ)": 497.2, "r²SCAN-D4": 480.9, "ωB97M(2)": 541.0}, "agreement": "The 4 values agree on its sign. They span 65 kJ/mol, or 12% of ωB97M-V's.", "its_parts_kJ_per_mol": {"ωB97M-V electronic energy": 558.3, "spin–orbit shift": 0.0, "PBE0-D3(BJ) zero-point energy": -14.8, "heating to 298 K": 2.8}, "PBE0-D3(BJ)_entropy_at_298_K_J_per_mol_K": 241, "ωB97M-V_Gibbs_energy_at_1_bar_kJ_per_mol": {"298 K": 474, "500 K": 424, "700 K": 374}, "D3(BJ)_dispersion's_part_of_PBE0's_value_kJ_per_mol": 46.5}, "the_broken_bond_in_PBE0-D3(BJ)": {"ligand": "dmamp", "binds": "by 2 of its 2 possible donor atoms", "distances_Å": {"Sc–O": 1.961, "Sc–N": 2.625}, "sum_of_those_bonds'_orders": 0.88, "ligand's_intrinsic_charge_e": -0.47, "ligand's_Bader_charge_e": -0.71, "electronic_energy_to_part_the_unrelaxed_fragments_kJ_per_mol": 574, "their_relaxation_afterwards_kJ_per_mol": {"the rest": -22, "the ligand": -43}}, "ceilings_on_the_rate": {"method": "A rough ceiling, as no path was searched: the equilibrium constant, times the rate at which the two products would rejoin if every collision of hard spheres 5 Å across did so, and at most kT/h. A barrier to rejoining, a change of spin or the need to line up makes the real rate lower, perhaps by powers of ten. It's the forward rate alone, in the high-pressure limit, so a small molecule at a reactor's pressure can be far slower, and a surface far faster. The rates aren't checked against measurements, and an error of 10 kJ/mol changes one 8-fold at 300 °C. The methods share their entropies, whose error can be tenfold too, and isn't in the spread.", "200 °C": {"log10_of_the_rate_per_s": {"ωB97M-V": -37.9, "PBE0-D3(BJ)": -32.5, "r²SCAN-D4": -30.7, "ωB97M(2)": -37.3}, "spread_across_methods_in_powers_of_ten": 7.2, "in_ωB97M-V": {"set_by": "the products' parting", "ΔH_kJ_per_mol": 545, "log10_of_the_prefactor_of_exp(−ΔH/RT)_per_s": 22.3}}, "300 °C": {"log10_of_the_rate_per_s": {"ωB97M-V": -27.4, "PBE0-D3(BJ)": -22.9, "r²SCAN-D4": -21.4, "ωB97M(2)": -26.9}, "spread_across_methods_in_powers_of_ten": 6.0, "in_ωB97M-V": {"set_by": "the products' parting", "ΔH_kJ_per_mol": 544, "log10_of_the_prefactor_of_exp(−ΔH/RT)_per_s": 22.2}}, "400 °C": {"log10_of_the_rate_per_s": {"ωB97M-V": -20.0, "PBE0-D3(BJ)": -16.2, "r²SCAN-D4": -14.9, "ωB97M(2)": -19.6}, "spread_across_methods_in_powers_of_ten": 5.1, "in_ωB97M-V": {"set_by": "the products' parting", "ΔH_kJ_per_mol": 543, "log10_of_the_prefactor_of_exp(−ΔH/RT)_per_s": 22.1}}}, "species": [{"species": "Sc(dmamp)3", "name": "tris(1-dimethylamino-2-methyl-2-propoxo)scandium", "formula": "C18H42N3O3Sc", "spin": "singlet", "starts_relaxed": {"by the learned potential": 32, "by DFT, until clearly higher": 3}, "in_PBE0-D3(BJ)": {"bonds_to_the_centre": [{"ligand": "dmamp", "count": 1, "binds": "by 2 of its 2 possible donor atoms", "distances_Å": {"Sc–O": 1.97, "Sc–N": 2.478}, "sum_of_those_bonds'_orders": 0.93, "ligand's_intrinsic_charge_e": -0.43}, {"ligand": "dmamp", "count": 1, "binds": "by 2 of its 2 possible donor atoms", "distances_Å": {"Sc–O": 1.961, "Sc–N": 2.625}, "sum_of_those_bonds'_orders": 0.88, "ligand's_intrinsic_charge_e": -0.47}, {"ligand": "dmamp", "count": 1, "binds": "by 2 of its 2 possible donor atoms", "distances_Å": {"Sc–O": 1.985, "Sc–N": 2.383}, "sum_of_those_bonds'_orders": 0.92, "ligand's_intrinsic_charge_e": -0.45}], "angles_degrees": {"N–Sc–N": [90, 116, 150], "N–Sc–O": [69, 74, 75, 81, 82, 97, 107, 162], "O–Sc–O": [106, 110, 141]}, "centre's_charge_e": {"intrinsic": 1.35, "Bader": 2.09}, "dipole_moment_D": 2.34, "highest_filled_level_eV": -6.35, "orbital_gap_eV": 6.06, "zero_point_energy_kJ_per_mol": 1579.6, "entropy_at_298_K_J_per_mol_K": 791, "strongest_harmonic_infrared_bands_[cm⁻¹,km/mol]": [[540, 150], [1188, 197], [1240, 228], [2984, 200], [2998, 244]], "atoms_Å": "Sc 0.000 0.000 0.000; O 1.285 1.455 -0.334; C 1.380 2.601 0.438; C 2.153 2.305 1.726; C 2.109 3.696 -0.336; C -0.055 3.084 0.681; N -0.973 2.003 1.087; C -2.304 2.290 0.551; C -1.057 1.914 2.542; H 1.774 1.405 2.211; H 2.125 3.141 2.429; H 3.196 2.106 1.472; H 1.599 3.891 -1.281; H 2.169 4.629 0.231; H 3.125 3.365 -0.560; H -0.413 3.456 -0.280; H -0.110 3.915 1.398; H -2.277 2.248 -0.536; H -2.653 3.280 0.875; H -3.015 1.544 0.899; H -1.729 1.105 2.825; H -0.080 1.713 2.969; H -1.442 2.850 2.971; O 0.787 -1.103 1.418; C 0.313 -1.966 2.385; C 0.826 -1.530 3.759; C 0.821 -3.389 2.134; C -1.236 -1.881 2.418; N -1.823 -1.512 1.131; C -3.195 -1.064 1.306; C -1.848 -2.638 0.206; H 0.544 -0.493 3.949; H 1.914 -1.598 3.784; H 0.420 -2.153 4.561; H 0.509 -3.775 1.165; H 0.469 -4.081 2.903; H 1.912 -3.380 2.153; H -1.678 -2.816 2.797; H -1.511 -1.093 3.122; H -3.577 -0.703 0.350; H -3.846 -1.877 1.661; H -3.242 -0.257 2.037; H -0.840 -2.990 0.017; H -2.436 -3.472 0.616; H -2.281 -2.309 -0.737; O -1.297 -0.106 -1.500; C -0.883 0.037 -2.819; C -1.654 -0.935 -3.714; C -1.168 1.459 -3.305; C 0.657 -0.178 -2.908; N 1.186 -0.997 -1.810; C 2.632 -0.825 -1.696; C 0.895 -2.411 -1.994; H -1.492 -1.973 -3.424; H -1.369 -0.827 -4.763; H -2.722 -0.727 -3.624; H -0.812 1.620 -4.326; H -2.243 1.649 -3.282; H -0.668 2.175 -2.650; H 1.144 0.792 -2.810; H 0.945 -0.607 -3.879; H 2.851 0.225 -1.519; H 3.145 -1.174 -2.603; H 2.991 -1.402 -0.842; H 1.300 -2.974 -1.152; H -0.178 -2.572 -2.041; H 1.349 -2.789 -2.920"}}, {"species": "Sc(dmamp)2", "name": "bis(1-dimethylamino-2-methyl-2-propoxo)scandium", "formula": "C12H28N2O2Sc", "spin": "doublet", "⟨S²⟩_in_ωB97M-V": 0.751, "starts_relaxed": {"by the learned potential": 32, "by DFT, until clearly higher": 3}, "in_PBE0-D3(BJ)": {"bonds_to_the_centre": [{"ligand": "dmamp", "count": 2, "binds": "by 2 of its 2 possible donor atoms", "distances_Å": {"Sc–O": 1.94, "Sc–N": 2.341}, "sum_of_those_bonds'_orders": 1.02, "ligand's_intrinsic_charge_e": -0.43}], "angles_degrees": {"N–Sc–N": [159], "N–Sc–O": [77, 93], "O–Sc–O": [122]}, "centre's_charge_e": {"intrinsic": 0.85, "Bader": 1.42}, "centre's_intrinsic_spin_population": 0.91, "dipole_moment_D": 2.43, "highest_filled_level_eV": -2.82, "orbital_gap_eV": 2.44, "zero_point_energy_kJ_per_mol": 1050.7, "entropy_at_298_K_J_per_mol_K": 622, "strongest_harmonic_infrared_bands_[cm⁻¹,km/mol]": [[621, 144], [1026, 138], [1189, 172], [2996, 177], [3006, 248]], "atoms_Å": "Sc 0.000 0.000 0.000; O -0.112 1.768 0.791; C -0.699 2.868 0.173; C -1.961 3.274 0.931; C 0.263 4.056 0.184; C -1.129 2.456 -1.259; N -0.282 1.408 -1.850; C 1.020 1.913 -2.278; C -0.971 0.791 -2.982; H -2.640 2.422 1.008; H -1.697 3.595 1.940; H -2.488 4.094 0.436; H 0.503 4.304 1.219; H 1.198 3.835 -0.327; H -0.187 4.935 -0.285; H -2.132 2.026 -1.196; H -1.185 3.324 -1.931; H 0.906 2.766 -2.961; H 1.610 2.218 -1.417; H 1.563 1.117 -2.788; H -0.345 0.000 -3.396; H -1.902 0.345 -2.638; H -1.178 1.526 -3.771; O -1.584 -1.044 -0.407; C -2.483 -1.510 0.548; C -2.712 -3.010 0.371; C -3.827 -0.803 0.381; C -1.939 -1.146 1.954; N -0.470 -1.086 2.021; C -0.055 -0.353 3.215; C 0.148 -2.411 2.014; H -3.114 -3.189 -0.627; H -3.427 -3.392 1.104; H -1.790 -3.581 0.461; H -4.539 -1.094 1.157; H -4.255 -1.054 -0.591; H -3.687 0.279 0.427; H -2.288 -0.139 2.198; H -2.327 -1.824 2.727; H 1.033 -0.293 3.241; H -0.402 -0.851 4.130; H -0.451 0.660 3.173; H -0.263 -3.040 2.815; H -0.014 -2.899 1.055; H 1.223 -2.305 2.156"}}, {"species": "dmamp", "name": "1-dimethylamino-2-methyl-2-propoxyl radical", "formula": "C6H14NO", "smiles": "CN(C)CC(C)(C)[O]", "spin": "doublet", "⟨S²⟩_in_ωB97M-V": 0.758}], "notes_on_the_results": {"doubts": ["Without the double hybrid the functionals' values of the reaction energy still span 65 kJ/mol, and no CCSD(T) decides between them."]}, "run_times": ["search over shapes, conformers and spins, with the learned potential OrbMol-v2, 3 runs (22 to 67 atoms): 70 to 945 s each on 4 vCPUs (AMD EPYC, Intel Xeon).", "PBE0-D3(BJ) relaxations and vibrations, in the DFT code (67 atoms): 1,610 s on 32 vCPUs (Intel Xeon).", "single points in four functionals, with PBE0's charges and bond orders, in the DFT code (67 atoms): 658 s on 32 vCPUs (Intel Xeon).", "PBE0-D3(BJ) relaxations and vibrations, in the DFT code (45 atoms): 7,134 s on 16 vCPUs (AMD EPYC).", "single points in four functionals, with PBE0's charges and bond orders, in the DFT code (45 atoms): 1,039 s on 16 vCPUs (AMD EPYC).", "PBE0-D3(BJ) relaxations and vibrations, in the DFT code (22 atoms): 129 s on 8 vCPUs (AMD EPYC).", "single points in four functionals, with PBE0's charges and bond orders, in the DFT code (22 atoms): 93 s on 8 vCPUs (AMD EPYC).", "PBE0-D3(BJ) single points of the two unrelaxed fragments, in the DFT code (45 atoms): 56 s on 16 vCPUs (AMD EPYC)."]}